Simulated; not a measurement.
{"formula": "KTlCr2O8", "space_group": "P-3", "property": "Bader charges", "method": {"name": "r²SCAN, with Bader's analysis of the density", "program": "our DFT code", "known_error": "In our tests on over 100 crystals, our DFT code's and VASP's mean charges of an element differed by 0.01 e in the median, and by about 0.3 e at most, in perchlorates, where our DFT code's match a calculation with all the electrons."}, "notes": ["Sites are numbered by element in the order of the structure's list, and are given only where an element's atoms differ by 0.05 e or more.", "A Bader charge is not an oxidation state: in a salt it's usually smaller, and in an alloy it also counts how the atoms share the space.", "Our own script averages the atoms' charges, and gives any maximum of the density on a bond between two like atoms of a non-metal or metalloid to those atoms.", "The values leave out spin–orbit coupling.", "The remaining notes are on the crystal's structure and ground state.", "The gap in r²SCAN is typically 20 to 30% too narrow, by our tests."], "values": {"mean_charges_e": {"K": 0.9, "Tl": 1.83, "Cr": 2.19, "O": -0.89}, "charges_of_unlike_sites_e": {"O1": -0.79, "O2": -0.92}, "mean_basin_volumes_Å3": {"K": 19.7, "Tl": 15.2, "Cr": 7.4, "O": 17.2}}, "structure": {"cell": {"a": 5.272, "c": 7.772}, "sites": [["K", "1a", 0, 0, 0], ["Tl", "1b", 0, 0, 0.5], ["Cr", "2d", "1/3", "2/3", 0.2522], ["O", "2d", "1/3", "2/3", 0.047], ["O", "6g", 0.0567, 0.3504, 0.3192]], "relaxed_in": "r²SCAN", "starting_structure": "a calculated one from the Alexandria database"}, "ground_state": {"method": "r²SCAN", "program": "our DFT code", "energy_above_hull_meV_per_atom": 10, "magnetic_order": "none"}, "run_times": {"this_property": ["Our DFT code, r²SCAN single point with Bader charges (12 atoms, 192 k-points): 21 s on 4 vCPUs (Intel Xeon)."]}}